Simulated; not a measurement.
{"material": "amorphous Ta₈₄Al₁₀Nb₆ oxide", "family": "optical oxide films and glasses", "design": {"base": "Ta", "second": "Al", "second_percent": 10, "third": "Nb", "third_percent": 6, "fourth": null, "fourth_percent": 0}, "nominal_atomic_percent": {"Al": 2.94, "Nb": 1.76, "O": 70.59, "Ta": 24.71}, "method": "One cell of this glass, which learned potentials quenched from the melt and DFT then relaxed. One cell's values scatter about the glass's. Springs kept the hot anions from pairing. So fast a quench leaves more disorder than a real glass has, and the composition may really crystallise or unmix. VASP then calculated the cells in r²SCAN+rVV10 at one k-point, without spin. A cell counts as relaxed if no force is over 0.15 eV/Å. A learned potential proposes how the ions follow a strain or a field, and directions in which it slides are pinned. That can leave one cell's modulus a fifth too high. The moduli are Voigt's averages, an upper bound. Neighbours are counted within 1.32 times the cation's usual distance to its three nearest anions, and their means are over the cations. The mean bond length averages each kind of bond's median. The formation energy is from the elements' crystals and molecules, whose runs had their own cutoff and k-meshes, with no correction. The electrons' responses are plain r²SCAN's. The spectrum is of independent electrons on a finer mesh, with the empty bands raised by HSE06's shift. Tauc's line is fitted where α is 30,000 to 200,000 per cm, and no gap is given where it ends well below the cells' lowest transitions. The index is at 633 nm, from ε∞ in a finite field, with that spectrum's dispersion.", "check_against_measurements": {"summary": "Against measurements on dense films and bulk glasses of oxides and oxynitrides, this method's mean error, and its root-mean-square error in a change, were: density 1% low and 5% (45 cases); Young's modulus 18% low and 21% (29 cases); index 1% high and 3% (34 cases); dielectric constant κ 3% low and 37% (76 cases); Tauc gap 13% low and 23% (31 cases, and 1 with no value). Over amorphous materials of all sorts, they were 1% high and 2% for 50 bond lengths, and 1% high and 13% for 53 coordination numbers. No formation energy or thermal conductivity was compared.", "properties": {"density": {"bar": "met", "least_change_taken_as_resolved": "12%"}, "Young's modulus": {"bar": "missed, with an error in a change of 21% (23% among films), against a bar of 11% and 64% for predicting no change", "least_change_taken_as_resolved": "26%"}, "refractive index": {"bar": "missed, with an error in a change of 4.1% among films, against a bar of 3.5% and 19% for predicting no change", "least_change_taken_as_resolved": "7%"}, "dielectric constant κ": {"bar": "missed, with an error in a change of 37% (45% among films), against a bar of 15% and 90% for predicting no change", "least_change_taken_as_resolved": "57%"}, "Tauc gap": {"bar": "missed, with an error in a change of 23%, against a bar of 9% and 39% for predicting no change", "least_change_taken_as_resolved": "26%"}, "mean bond length": {"bar": "missed, with an error in a change of 2.7% among films, against a bar of 2% and 22% for predicting no change", "least_change_taken_as_resolved": "4%"}, "mean coordination number": {"bar": "missed, with an error in a change of 13% (15% among films), against a bar of 10% and 69% for predicting no change", "least_change_taken_as_resolved": "17%"}}}, "atoms_in_the_cell": {"Al": 3, "Nb": 2, "O": 72, "Ta": 25}, "density_g_per_cm3": 7.099, "youngs_modulus_gpa": 101.238, "mean_coordination": 5.467, "mean_bond_length_angstrom": 1.946, "formation_energy_ev_per_atom": -3.019, "static_dielectric_constant": 19.186, "refractive_index": 2.09, "tauc_gap_ev": 4.613, "bulk_modulus_gpa": 74.221, "shear_modulus_gpa": 39.774, "electronic_dielectric_constant": 4.187, "hse06_gap_between_levels_at_gamma_ev": 4.48, "failures": [], "structure_from_the_learned_potential": {"cubic_cell_side_angstrom": 11.24, "positions_angstrom": {"Al": [[10.49, 1.375, 8.139], [0.595, 2.389, 5.488], [5.132, 3.614, 5.035]], "Nb": [[1.297, 5.39, 7.134], [3.119, 1.558, 3.094]], "O": [[1.398, 7.564, 4.448], [0.134, 10.203, 4.53], [0.163, 1.118, 6.64], [2.194, 10.765, 10.642], [5.922, 3.784, 0.815], [0.989, 8.465, 10.714], [7.415, 0.215, 6.23], [8.892, 1.22, 0.897], [2.654, 10.456, 2.526], [4.761, 6.112, 1.346], [8.395, 3.74, 10.667], [3.773, 6.262, 10.172], [4.035, 2.932, 3.798], [10.239, 2.968, 5.136], [9.502, 9.522, 2.523], [4.075, 1.149, 1.423], [4.839, 4.013, 9.548], [1.696, 4.133, 8.707], [9.849, 3.007, 8.191], [2.888, 3.867, 0.298], [8.641, 5.476, 7.234], [3.285, 8.508, 0.405], [2.464, 11.178, 7.553], [5.739, 8.233, 7.148], [8.535, 0.397, 3.769], [5.111, 11.016, 7.914], [10.095, 8.241, 9.22], [7.228, 7.051, 5.241], [9.04, 8.393, 6.459], [5.787, 7.982, 10.648], [0.152, 10.985, 1.343], [2.804, 9.924, 5.169], [4.391, 7.869, 5.051], [0.837, 5.936, 0.403], [5.452, 6.068, 7.906], [10.895, 4.666, 2.605], [0.539, 1.521, 9.306], [10.569, 1.976, 2.877], [6.425, 2.365, 4.771], [3.266, 1.69, 9.6], [2.677, 6.159, 6.212], [9.891, 7.375, 4.099], [9.536, 11.17, 8.32], [5.907, 9.945, 5.024], [7.489, 9.224, 8.489], [6.855, 7.708, 2.007], [7.634, 6.292, 9.414], [1.313, 3.845, 6.118], [8.801, 5.108, 4.485], [3.689, 7.919, 2.857], [1.267, 6.752, 8.862], [6.499, 1.423, 11.0], [8.142, 3.288, 2.436], [1.807, 2.688, 2.379], [0.306, 9.615, 7.101], [6.249, 4.722, 6.032], [10.261, 5.438, 9.571], [7.2, 3.348, 8.296], [1.794, 1.238, 4.754], [4.482, 3.101, 6.676], [0.733, 8.433, 1.972], [0.502, 3.264, 0.12], [5.189, 9.747, 2.106], [2.353, 5.399, 2.81], [4.575, 0.355, 3.992], [4.847, 10.62, 10.531], [10.991, 6.167, 6.418], [9.465, 7.482, 0.397], [3.371, 8.979, 8.84], [4.539, 5.402, 4.582], [6.554, 0.926, 2.373], [7.429, 10.037, 0.579]], "Ta": [[4.488, 4.729, 0.013], [1.641, 9.883, 1.019], [3.002, 6.558, 4.114], [9.798, 0.452, 2.281], [9.602, 3.693, 3.562], [1.697, 2.772, 9.929], [7.547, 2.721, 0.695], [9.841, 9.389, 7.836], [8.303, 8.659, 1.356], [5.613, 6.611, 5.908], [4.201, 9.648, 3.962], [6.71, 0.634, 4.317], [3.483, 11.061, 9.237], [8.816, 4.381, 8.807], [11.236, 8.56, 3.672], [9.141, 6.528, 5.721], [4.982, 7.958, 1.204], [1.181, 4.363, 1.533], [2.608, 7.705, 9.885], [6.404, 10.128, 7.026], [1.389, 10.874, 6.055], [5.579, 4.052, 7.811], [10.911, 6.935, 10.477], [5.617, 0.168, 0.858], [6.478, 7.575, 8.957]]}}, "structure_relaxed_by_dft": {"cubic_cell_side_angstrom": 11.16, "positions_angstrom": {"Al": [[10.39, 1.428, 7.976], [0.291, 2.306, 5.098], [5.08, 3.61, 4.937]], "Nb": [[1.198, 5.204, 6.945], [3.117, 1.513, 3.021]], "O": [[1.411, 7.58, 4.469], [0.101, 10.298, 4.344], [0.047, 1.147, 6.432], [2.198, 10.701, 10.553], [5.886, 3.612, 0.818], [1.033, 8.425, 10.64], [7.348, 0.268, 6.196], [9.073, 1.283, 1.2], [2.722, 10.34, 2.549], [4.791, 5.988, 1.381], [8.372, 3.638, 10.632], [3.82, 6.204, 10.13], [4.029, 2.919, 3.671], [9.797, 3.082, 5.322], [9.524, 9.493, 2.495], [4.102, 1.083, 1.382], [4.8, 3.932, 9.476], [1.652, 4.05, 8.51], [9.797, 3.053, 8.13], [2.828, 3.836, 0.268], [8.505, 5.551, 7.213], [3.315, 8.435, 0.408], [2.43, 0.034, 7.485], [5.659, 8.181, 7.159], [8.478, 0.316, 3.802], [5.092, 10.938, 7.842], [10.073, 8.215, 9.11], [7.104, 7.118, 5.205], [8.889, 8.479, 6.363], [5.791, 7.94, 10.618], [0.295, 10.961, 1.428], [2.785, 9.886, 5.135], [4.271, 7.819, 5.074], [0.804, 5.877, 0.416], [5.385, 5.997, 7.862], [10.772, 4.51, 2.642], [0.544, 1.468, 9.131], [10.704, 1.909, 3.426], [6.394, 2.386, 4.719], [3.268, 1.695, 9.535], [2.639, 5.984, 6.111], [9.823, 7.404, 4.076], [9.416, 0.006, 8.251], [5.903, 9.846, 5.001], [7.47, 9.113, 8.478], [6.856, 7.628, 2.055], [7.503, 6.121, 9.455], [1.071, 3.79, 5.793], [8.577, 5.292, 4.379], [3.71, 7.827, 2.846], [1.268, 6.687, 8.819], [6.669, 1.281, 10.887], [7.995, 3.276, 2.534], [1.78, 2.602, 2.281], [0.263, 9.606, 6.95], [6.193, 4.698, 5.975], [10.172, 5.418, 9.461], [7.139, 3.29, 8.188], [1.83, 1.24, 4.679], [4.383, 3.073, 6.558], [0.778, 8.336, 1.95], [0.436, 3.217, 0.053], [5.223, 9.658, 2.112], [2.272, 5.331, 2.787], [4.6, 0.358, 3.973], [4.852, 10.553, 10.431], [10.856, 6.172, 6.347], [9.421, 7.439, 0.362], [3.361, 8.932, 8.743], [4.536, 5.383, 4.478], [6.58, 0.997, 2.316], [7.413, 9.939, 0.586]], "Ta": [[4.484, 4.615, 0.04], [1.701, 9.787, 1.003], [2.949, 6.473, 4.088], [9.946, 0.421, 2.563], [9.356, 3.785, 3.689], [1.663, 2.731, 9.805], [7.554, 2.59, 0.774], [9.753, 9.4, 7.77], [8.3, 8.579, 1.38], [5.534, 6.576, 5.889], [4.185, 9.553, 3.951], [6.645, 0.64, 4.298], [3.479, 10.988, 9.14], [8.696, 4.358, 8.792], [0.029, 8.556, 3.639], [9.019, 6.601, 5.718], [4.994, 7.839, 1.244], [1.109, 4.28, 1.509], [2.634, 7.628, 9.795], [6.413, 10.039, 6.993], [1.392, 10.895, 5.971], [5.5, 3.98, 7.722], [10.878, 6.893, 10.354], [5.668, 0.089, 0.836], [6.429, 7.475, 8.931]]}}, "run_times": ["melt and quench on the learned potential PET-MAD-S 1.6 (with VASP's single points, to correct its pressure), 6 runs (102 atoms): 8,109 to 9,781 s each on 4 vCPUs (AMD EPYC).", "r²SCAN+rVV10 relaxation in VASP, 6 runs (102 atoms): 479 to 3,087 s each on 16 vCPUs (AMD EPYC, Intel Xeon).", "r²SCAN response to a field in VASP, 4 runs (102 atoms): 2,315 to 3,016 s each on 16 vCPUs (AMD EPYC).", "r²SCAN+rVV10 force constants in VASP, 4 runs (102 atoms): 488 to 1,052 s each on 16 vCPUs (AMD EPYC, Intel Xeon).", "r²SCAN+rVV10 elastic constants in VASP, 6 runs (102 atoms): 901 to 1,525 s each on 16 vCPUs (AMD EPYC, Intel Xeon).", "HSE06 levels in VASP, 4 runs (102 atoms): 251 to 376 s each on 16 vCPUs (AMD EPYC, Intel Xeon).", "r²SCAN optical spectrum in VASP, 4 runs (102 atoms): 518 to 1,276 s each on 16 vCPUs (AMD EPYC, Intel Xeon)."]}